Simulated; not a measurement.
{"formula": "Ni2RhPt", "space_group": "I4/mmm", "property": "orbital make-up of the electronic states", "method": {"name": "r²SCAN, with Löwdin's projections of the states", "program": "our DFT code", "known_error": "In our tests on 61 crystals, our DFT code and VASP agreed within 0.05 eV on a centre and 1 point on a share nine times in ten, but another choice of orbitals often changes a share by 10 to 60% of itself, and typically moves a centre by 0.1 eV, or by 0.3 for an early metal's d and 0.7 for a metal's p."}, "notes": ["Our DFT code projects the states on free atoms' orbitals, made orthogonal by Löwdin's method, and our own script averages over energy, so counts and shares are approximate.", "A shell's centre is the mean energy of the middle 80% of its filled states, over all its element's atoms, and its marks are the means around their 10% and 90% points. Its count includes its share of the bonds, so a formally empty shell has one too.", "Energies are from the Fermi level, and states are counted down to −12 eV. A shell may have gaps between its marks, so its centre is a mean and needn't be a level. Weight in a distant band can pull a mark far out, and the centre too.", "Densities of states are of both spins, and are converged to about 5%, except beside narrow peaks and in dips. Those at the Fermi level are averaged over about 0.1 eV, so beside a steep edge they take in its tail.", "The rest of the states lies in shells that aren't named, such as most elements' outer s, or in no orbital, as between the atoms. Most metals' empty p shells aren't projected on, so their neighbours' counts and shares take in part of that weight.", "These states are calculated without spin–orbit coupling, which would split Pt 5d.", "The remaining notes are on the crystal's structure and ground state.", "The magnetic orders were compared without spin–orbit coupling, which is strong on Rh, and can change which is lowest.", "r²SCAN can give a metal moments that are too large, or that the real one lacks, and can choose the wrong order."], "structure": {"cell": {"a": 3.773, "c": 7.177}, "sites": [["Ni", "4d", 0, 0.5, 0.25], ["Rh", "2a", 0, 0, 0], ["Pt", "2b", 0, 0, 0.5]], "relaxed_in": "r²SCAN", "starting_structure": "a calculated one from the Alexandria database"}, "values": {"filled_shells": {"Ni 3d": {"electrons_per_atom": 8.7, "centre_eV": -2.15, "lower_mark_eV": -4.4, "upper_mark_eV": -0.6}, "Rh 4d": {"electrons_per_atom": 8.3, "centre_eV": -2.81, "lower_mark_eV": -5.5, "upper_mark_eV": -0.6}, "Pt 5d": {"electrons_per_atom": 9.0, "centre_eV": -3.79, "lower_mark_eV": -5.7, "upper_mark_eV": -0.9}}, "states_at_the_fermi_level_per_eV_per_atom": 1.17, "mean_states_per_eV_per_atom_in_ranges_from_the_fermi_level": {"−1.5 to 0 eV": 1.72, "−0.3 to 0 eV": 1.19, "0 to 0.3 eV": 1.05, "0 to 1.5 eV": 0.73}, "shares_at_the_fermi_level_percent": {"Ni 3d": 61, "Rh 4d": 18, "Pt 5d": 13, "the rest": 7}, "states_at_the_fermi_level_per_eV_per_atom_of_its_element": {"Ni 3d": 1.43, "Rh 4d": 0.86, "Pt 5d": 0.63}}, "ground_state": {"method": "r²SCAN", "program": "our DFT code", "energy_above_hull_meV_per_atom": 23, "magnetic_order": "ferromagnetic"}, "notes_on_the_results": {"notes": ["Within 1.5 eV of the Fermi level the density of states, per eV and atom and averaged over about 0.1 eV, is highest (2.23) at −1.35 eV. Within 1.5 eV of the Fermi level it is lowest (0.27) at the upper end of that range."]}, "run_times": {"this_property": ["Our DFT code, r²SCAN single point with density of states (4 atoms, 11×11×11 k-mesh, 20×20×20 k-mesh for the density of states, spin-polarised): 28 s on 16 vCPUs (AMD EPYC)."]}}